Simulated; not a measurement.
{"material": "amorphous Hf₈₁Si₁₉ oxynitride with 28% N", "family": "amorphous high-κ oxides", "design": {"base": "Hf", "second": "Si", "second_percent": 19, "third": null, "third_percent": 0, "fourth": null, "fourth_percent": 0, "nitrogen": 28}, "nominal_atomic_percent": {"Hf": 29.41, "N": 17.83, "O": 45.86, "Si": 6.9}, "method": "The learned potential PET-MAD-S 1.6 cooled 6 melts of about 101 atoms (starting temperature 4200 to 4500 K) at 93 to 99 K/ps, with its pressure corrected to DFT's, to 45% of their starting temperature, and then to 300 K in a few ps. r²SCAN+rVV10 then relaxed each glass's atoms and volume at 0 K. Springs kept the hot anions from pairing. So fast a quench leaves more disorder than a real glass has, and the composition may really crystallise or unmix. VASP then calculated the cells in r²SCAN+rVV10 at one k-point, without spin. A cell counts as relaxed if no force is over 0.15 eV/Å. A learned potential proposes how the ions follow a strain or a field, and directions in which it slides are pinned. That can leave one cell's modulus a fifth too high. The moduli are Voigt's averages, an upper bound. Neighbours are counted within 1.32 times the cation's usual distance to its three nearest anions, and their means are over the cations. The mean bond length averages each kind of bond's median. The formation energy is from the elements' crystals and molecules, whose runs had their own cutoff and k-meshes, with no correction. The electrons' responses are plain r²SCAN's. The spectrum is of independent electrons on a finer mesh, with the empty bands raised by HSE06's shift. Tauc's line is fitted where α is 30,000 to 200,000 per cm, and no gap is given where it ends well below the cells' lowest transitions. The index is at 633 nm, from ε∞ in a finite field, with that spectrum's dispersion.", "check_against_measurements": {"summary": "Against measurements on dense films and bulk glasses of oxides and oxynitrides, this method's mean error, and its root-mean-square error in a change, were: density 1% low and 5% (45 cases); Young's modulus 18% low and 21% (29 cases); index 1% high and 3% (34 cases); dielectric constant κ 3% low and 37% (76 cases); Tauc gap 13% low and 23% (31 cases, and 1 with no value). Over amorphous materials of all sorts, they were 1% high and 2% for 50 bond lengths, and 1% high and 13% for 53 coordination numbers. No formation energy or thermal conductivity was compared.", "properties": {"density": {"bar": "met", "least_change_taken_as_resolved": "12%"}, "Young's modulus": {"bar": "missed, with an error in a change of 21% (23% among films), against a bar of 11% and 64% for predicting no change", "least_change_taken_as_resolved": "26%"}, "refractive index": {"bar": "missed, with an error in a change of 4.1% among films, against a bar of 3.5% and 19% for predicting no change", "least_change_taken_as_resolved": "7%"}, "dielectric constant κ": {"bar": "missed, with an error in a change of 37% (45% among films), against a bar of 15% and 90% for predicting no change", "least_change_taken_as_resolved": "57%"}, "Tauc gap": {"bar": "missed, with an error in a change of 23%, against a bar of 9% and 39% for predicting no change", "least_change_taken_as_resolved": "26%"}, "mean bond length": {"bar": "missed, with an error in a change of 2.7% among films, against a bar of 2% and 22% for predicting no change", "least_change_taken_as_resolved": "4%"}, "mean coordination number": {"bar": "missed, with an error in a change of 13% (15% among films), against a bar of 10% and 69% for predicting no change", "least_change_taken_as_resolved": "17%"}}}, "density_g_per_cm3": {"mean": 8.551, "standard_error": 0.068, "cells": 6}, "youngs_modulus_gpa": {"mean": 157.671, "standard_error": 6.516, "cells": 6}, "refractive_index": {"mean": 2.191, "standard_error": 0.009, "cells": 4}, "static_dielectric_constant": {"mean": 19.143, "standard_error": 0.903, "cells": 4}, "tauc_gap_ev": {"mean": 3.907, "standard_error": 0.098, "cells": 4}, "mean_coordination": {"mean": 5.755, "standard_error": 0.033, "cells": 6}, "mean_bond_length_angstrom": {"mean": 2.066, "standard_error": 0.002, "cells": 6}, "formation_energy_ev_per_atom": {"mean": -2.977, "standard_error": 0.007, "cells": 6}, "reuss_lower_bound_on_youngs_modulus_gpa": 148.119, "neighbours": {"Hf": {"N": {"number": 1.921, "median_distance_angstrom": 2.132}, "O": {"number": 4.23, "median_distance_angstrom": 2.126}}, "N": {"Hf": {"number": 3.167, "median_distance_angstrom": 2.132}, "Si": {"number": 0.537, "median_distance_angstrom": 1.706}}, "O": {"Hf": {"number": 2.709, "median_distance_angstrom": 2.126}, "Si": {"number": 0.406, "median_distance_angstrom": 1.651}}, "Si": {"N": {"number": 1.381, "median_distance_angstrom": 1.706}, "O": {"number": 2.69, "median_distance_angstrom": 1.651}}}, "spectrum": {"note": "Near and below the gap it includes the defect states that so fast a quench leaves.", "photon_energy_ev": [2.9, 3.4, 3.9, 4.4, 4.9, 5.4, 5.9, 6.4, 6.9], "epsilon_2": [0.0, 0.0, 0.029, 0.365, 1.002, 2.052, 2.993, 3.815, 4.58]}, "notes_on_the_results": {"remarks": ["HSE06's highest filled and lowest empty levels at Γ, which may be a defect's, lie 3.92, 3.86, 4.08, 4.02 eV apart in the cells. It puts the six levels on each side of the gap 0.88 eV further apart, on average, than r²SCAN does.", "Tauc's line is fitted to the cells' mean r²SCAN spectrum of independent electrons, raised by that much, where α is 30,000 to 200,000 cm⁻¹. α first reaches 10,000 cm⁻¹ at 4.10 eV and 100,000 cm⁻¹ at 4.95 eV.", "The cells' own indices are 2.209, 2.166, 2.196, 2.191, and those cells' mean density is 8.512 g/cm³."]}, "run_times": ["melt and quench on the learned potential PET-MAD-S 1.6 (with VASP's single points, to correct its pressure), 6 runs (99 to 102 atoms): 6,399 to 8,594 s each on 4 vCPUs (AMD EPYC).", "r²SCAN+rVV10 relaxation in VASP, 6 runs (99 to 102 atoms): 235 to 1,414 s each on 16 vCPUs (AMD EPYC, Intel Xeon).", "r²SCAN response to a field in VASP, 4 runs (99 to 102 atoms): 878 to 2,266 s each on 16 vCPUs (AMD EPYC, Intel Xeon).", "r²SCAN+rVV10 force constants in VASP, 4 runs (99 to 102 atoms): 305 to 805 s each on 16 vCPUs (AMD EPYC, Intel Xeon).", "r²SCAN+rVV10 elastic constants in VASP, 6 runs (99 to 102 atoms): 948 to 1,490 s each on 16 vCPUs (AMD EPYC, Intel Xeon).", "HSE06 levels in VASP, 4 runs (99 to 102 atoms): 159 to 312 s each on 16 vCPUs (AMD EPYC, Intel Xeon).", "r²SCAN optical spectrum in VASP, 4 runs (99 to 102 atoms): 412 to 781 s each on 16 vCPUs (AMD EPYC, Intel Xeon)."]}